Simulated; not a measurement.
{"formula": "La2NiIr3Sb4", "space_group": "P-4m2", "property": "plasma frequency and Fermi velocity", "method": {"name": "r²SCAN", "program": "The DFT code and BoltzTraP2 26.3.1", "known_error": "In our tests on 28 metals, its plasma frequencies missed the measured ones by 13% in the median and were mostly too high, most of all in the magnets Fe and FeSn, at 1.7 and 2.6 times the measured."}, "notes": ["BoltzTraP2 interpolated the bands from 252 irreducible k-points. The sums over the Fermi surface are at 300 K, without spin–orbit coupling. The plasma frequency is Drude's, unscreened. All electrons are taken to have one mean free path λ, which isn't calculated. Correlations that make electrons heavier are left out."], "values": {"plasma_frequency_eV": 3.57, "rms_fermi_velocity_1e5_m_per_s": 4.05, "resistivity_times_mean_free_path_1e-16_ohm_m2": 16.7, "lowest_plasma_frequency_eV": 2.37, "highest_plasma_frequency_eV": 4.03, "resistivity_times_mean_free_path_along_best_axis_1e-16_ohm_m2": 13.4, "resistivity_times_mean_free_path_along_worst_axis_1e-16_ohm_m2": 32.7}, "structure": {"cell": {"a": 4.593, "c": 10.29}, "sites": [["La", "2g", 0, 0.5, 0.2435], ["Ni", "1a", 0, 0, 0], ["Ir", "1b", 0.5, 0.5, 0], ["Ir", "2g", 0, 0.5, 0.6214], ["Sb", "1c", 0.5, 0.5, 0.5], ["Sb", "1d", 0, 0, 0.5], ["Sb", "2g", 0, 0.5, 0.8753]], "relaxed_in": "r²SCAN", "starting_structure": "a calculated one from the Alexandria database"}, "ground_state": {"method": "r²SCAN", "program": "dft", "energy_above_hull_meV_per_atom": 26, "magnetic_order": "none"}, "notes_on_the_results": {"notes": ["The plasma frequency is 4.03 eV in the ab plane and 2.37 along c, with a root mean square of 3.57. On their own k-mesh, these sums have 0.64 states per eV and atom at the Fermi level.", "The resistivity times λ is 13.4 × 10⁻¹⁶ Ω m² in the ab plane and 32.7 along c, with a harmonic mean of 16.7."]}, "run_times": {"this_property": ["r²SCAN single point with band energies (10 atoms, 196 k-points, bands at 50 k-points): 28 s on 4 vCPUs (AMD EPYC).", "r²SCAN single point with band energies, 4 runs (10 atoms, 196 k-points): from 18 s (bands at 105 k-points) to 36 s (bands at 320 k-points) on 16 vCPUs (AMD EPYC), summing to 1.9 min.", "BoltzTraP2, band interpolation and Boltzmann transport, 3 runs (10 atoms): from 4 s (6 bands, 50 irreducible k-points) to 5 s (7 bands, 105 irreducible k-points) on 4 vCPUs (Intel Xeon), summing to 13 s.", "Together these used 32 vCPU-minutes."]}}